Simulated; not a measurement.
{"formula": "NaLaPo2", "space_group": "R-3m", "property": "Bader charges", "method": {"name": "r²SCAN+rVV10, with Bader's analysis of the density", "program": "our DFT code", "known_error": "In our tests on over 100 crystals, our DFT code's and VASP's mean charges of an element differed by 0.01 e in the median, and by about 0.3 e at most, in perchlorates, where our DFT code's match a calculation with all the electrons."}, "notes": ["A Bader charge is not an oxidation state: in a salt it's usually smaller, and in an alloy it also counts how the atoms share the space.", "Our own script averages the atoms' charges, and gives any maximum of the density on a bond between two like atoms of a non-metal or metalloid to those atoms.", "The values leave out spin–orbit coupling.", "The remaining notes are on the crystal's structure and ground state.", "Nearly all the compounds of Po from which the hull is built are copies of like elements' compounds, so a missing competing phase is likelier than usual.", "Without spin–orbit coupling, the gap in r²SCAN+rVV10 of a compound of Pb, Bi or Po can be far wider than the real one, as it is in PbTe and Bi₂Te₃.", "With spin–orbit coupling a gap in r²SCAN+rVV10 is usually too narrow, so it needn't be nearer the real one than the gap without."], "structure": {"cell": {"a": 4.707, "c": 22.719}, "sites": [["Na", "3a", 0, 0, 0], ["La", "3b", 0, 0, 0.5], ["Po", "6c", 0, 0, 0.2494]], "relaxed_in": "r²SCAN+rVV10", "starting_structure": "a guess, made by putting other elements into another crystal's structure, with its cell estimated from like compounds, by learned potentials and a fit to DFT's volumes"}, "values": {"mean_charges_e": {"Na": 0.85, "La": 1.68, "Po": -1.27}, "mean_basin_volumes_Å3": {"Na": 10.6, "La": 24.6, "Po": 55.1}}, "ground_state": {"method": "r²SCAN+rVV10", "program": "our DFT code", "energy_above_hull_meV_per_atom": 0, "magnetic_order": "none"}, "run_times": {"this_property": ["Our DFT code, r²SCAN+rVV10 single point with Bader charges (4 atoms, 256 k-points): 16 s on 4 vCPUs (Intel Xeon)."]}}